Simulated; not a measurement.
{"formula": "LaY3", "space_group": "P6_3/mmc", "property": "optical response and colour of a metal", "method": {"name": "r²SCAN", "program": "dft", "known_error": "In our tests on 21 metals, its reflectance near 633 nm missed the measured one by 4 percentage points in the median, but by 19 to 28 in copper, TiN and AuAl₂, and in an earlier test by 38 in VN."}, "notes": ["The spectrum is that of independent particles, without local fields or spin–orbit coupling. The free electrons' damping isn't calculated, but taken as 0.1 eV. The transitions between bands are smeared by 0.1 eV, and their lifetimes, which would smooth peaks and dips, are left out.", "A reflectance is a flat surface's at normal incidence, and the colour is that of its mirror reflection in daylight. They and ε are means over polarisations. The film is free-standing and has that mean ε, and the sunlight is AM1.5G. The sphere is far smaller than the wavelength, and a value for a range is a mean over photon energy. The dip is the lowest clear local minimum from 390 to 750 nm, and its place is only rough.", "These are the figures of the magnetic order that is given, and can change much with that order. The plasma energy and colour can be far off if the moments are false. r²SCAN misplaces the f levels of La, so the transitions from or to them are unreliable.", "The lowest plasmon is taken as the first energy at which ε₁ rises through zero with an ε₂ under 2, or under 5 if that zero is sharp. The strongest peak of energy loss can lie far higher.", "The remaining notes are on the crystal's structure and ground state.", "r²SCAN can give a metal moments that are too large, or that the real one lacks, and can choose the wrong order."], "caution": "The crystal's structure or ground state is in some doubt; see the notes after the results.", "structure": {"cell": {"a": 7.411, "c": 5.933}, "sites": [["La", "2c", "1/3", "2/3", 0.25], ["Y", "6h", 0.8368, 0.6736, 0.25]], "relaxed_in": "r²SCAN", "starting_structure": "a calculated one from the Alexandria database"}, "values": {"unscreened_plasma_energy_of_free_electrons_eV": 2.45, "least_unscreened_plasma_energy_over_polarisations_eV": 2.16, "polarisation_of_plasmon_and_onset": "along c", "lowest_plasmon_eV": 7.41, "interband_onset_eV": null, "reflectance_percent": {"450 nm": 58, "550 nm": 56, "633 nm": 55, "650 nm": 54}, "permittivity_at_633_nm": {"ε1": -1.3, "ε2": 20}, "dip_in_reflectance": {"wavelength_nm": 670, "reflectance_percent": 54}, "interband_ε2": {"0.5 eV": 38, "0.75 eV": 42, "1 eV": 39, "1.25 eV": 26, "1.5 eV": 22, "2 eV": 19, "3 eV": 9.7, "5 eV": 3.6}, "plasmonic_quality_−ε1/ε2_at_633_nm": 0.07, "colour_CIELAB": {"L*": 80, "a*": 0, "b*": -2, "C*": 2}, "sunlight_absorbed_by_an_opaque_piece_percent": 42, "daylight_through_a_10_nm_film_percent": 24, "width_of_hyperbolic_range_eV": 0.0, "absorption_of_a_small_sphere_in_water_um2_per_um3": {"400 to 700 nm": 18, "700 to 1350 nm": 5.8}, "mean_interband_ε2_from_800_to_2500_nm": 34}, "ground_state": {"method": "r²SCAN", "program": "dft", "energy_above_hull_meV_per_atom": 26, "magnetic_order": "ferromagnetic", "kind_of_order_is_decided_in_this_method": false}, "notes_on_the_results": {"notes": ["The free electrons' plasma energy is 2.45 eV (2.2 across c and 2.9 along c). The plasmon is given for light polarised along c, where the crystal conducts best. That polarisation's ε₁ first rises through zero at 0.41 eV, but with an ε₂ of 45 that is too damped to count as a plasmon. The lowest zero that is sharp, or has little loss, is the plasmon at 7.41 eV. By axis, the lowest plasmons are: none under 8 eV (a zero at 0.51 eV is too damped) across c and 7.41 eV (a zero at 0.41 eV is too damped) along c.", "For light polarised along c, the ε₂ of the transitions between bands is already over 1 at 0.3 eV, the lowest energy that is looked at, so no onset is given. A clear window, in which it stays under 1 just above the plasmon, is looked for only where the plasmon lies under 5 eV.", "The absorption of a small sphere of it in water has no strong, clear peak between 0.5 and 5 eV, but rises to 109 μm² per μm³ by 5 eV. The sphere's plasmon needs ε₁ near −3.5 and a small ε₂.", "From 1.42 eV to 1.91 eV, ε₁ is negative for one polarisation and positive for another, and that is the widest of several such stretches. But to count as hyperbolic it has to be larger in size than ε₂ in both, and no such range is 0.05 eV wide. Within that stretch it comes nearest at 1.56 eV, where ε is 0.91 + 21i across c and −3.0 + 22i along c.", "The remaining notes are on the crystal's structure and ground state.", "Learned potentials relaxed some other structures of this formula and put them higher, and DFT didn't calculate them, so one may still be lower.", "The magnetic order is undecided, since the lowest states are too close to rank with confidence."]}, "run_times": {"this_property": ["r²SCAN single point with independent-particle optics (8 atoms, 490 k-points, 178 bands, k·p interpolation between the k-points, spin-polarised): 3.6 min on 4 vCPUs (AMD EPYC)."]}}